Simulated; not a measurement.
{"formula": "Ag4Zn7Ga", "space_group": "P-3m1", "property": "electric field gradients and quadrupole couplings", "method": {"name": "r²SCAN", "program": "dft", "known_error": "In our tests on 74 crystals, 83 quadrupole couplings of various elements lay typically 10% from the measured ones, and within 25% four times in five, though small ones can be far off."}, "notes": ["The gradients are for atoms at rest. Vzz is the tensor's principal value of largest size. A coupling is the size of eQVzz/h, for the isotope's tabulated quadrupole moment Q (Stone, IAEA, INDC(NDS)-0833, 2021). A site's number counts its element's sites in the structure's order."], "structure": {"cell": {"a": 2.851, "c": 26.447}, "sites": [["Ag", "2d", "1/3", "2/3", 0.0843], ["Ag", "2d", "1/3", "2/3", 0.3326], ["Zn", "1a", 0, 0, 0], ["Zn", "2c", 0, 0, 0.2485], ["Zn", "2d", "1/3", "2/3", 0.5837], ["Zn", "2d", "1/3", "2/3", 0.8312], ["Ga", "1b", 0, 0, 0.5]], "relaxed_in": "r²SCAN", "starting_structure": "a calculated one from the Alexandria database"}, "values": {"sites": {"Ag1": {"Vzz_1e21_V_per_m2": 2.27, "asymmetry": 0.0}, "Ag2": {"Vzz_1e21_V_per_m2": 2.15, "asymmetry": 0.0}, "Zn1": {"Vzz_1e21_V_per_m2": -2.52, "asymmetry": 0.0, "isotope": "67Zn", "quadrupole_coupling_size_MHz": 7.44, "highest_NQR_line_MHz": 2.23}, "Zn2": {"Vzz_1e21_V_per_m2": -2.39, "asymmetry": 0.0, "isotope": "67Zn", "quadrupole_coupling_size_MHz": 7.05, "highest_NQR_line_MHz": 2.12}, "Zn3": {"Vzz_1e21_V_per_m2": -1.68, "asymmetry": 0.0, "isotope": "67Zn", "quadrupole_coupling_size_MHz": 4.97, "highest_NQR_line_MHz": 1.49}, "Zn4": {"Vzz_1e21_V_per_m2": -2.21, "asymmetry": 0.0, "isotope": "67Zn", "quadrupole_coupling_size_MHz": 6.52, "highest_NQR_line_MHz": 1.95}, "Ga": {"Vzz_1e21_V_per_m2": -3.61, "asymmetry": 0.0, "Vzz_axis": "along c", "isotope": "69Ga", "quadrupole_coupling_size_MHz": 14.9, "highest_NQR_line_MHz": 7.46}}}, "ground_state": {"method": "r²SCAN", "program": "dft", "energy_above_hull_meV_per_atom": 55, "magnetic_order": "none"}, "notes_on_the_results": {"notes": ["By Löwdin's projections, Ga's p orbital along the axis of Vzz holds 1.14 electrons, and the two across it 0.71 each on average. These counts move charge from anions to cations, so they compare only between sites with like neighbours, and to about 0.03 electron. In our tests such counts followed large changes of a gradient, but not always those of about 10%.", "At Ag1, Ag2, Zn1, Zn2, Zn3 and Zn4, a coarser mesh of k-points may change the gradient by up to a quarter, or by 0.04 × 10²¹ V/m² where it is small."]}, "run_times": {"this_property": ["r²SCAN single point with electric field gradients (12 atoms, 1,152 k-points): 20 s on 16 vCPUs (AMD EPYC).", "r²SCAN single point with electric field gradients (12 atoms, 578 k-points): 27 s on 4 vCPUs (AMD EPYC).", "r²SCAN single point (12 atoms, 578 k-points): 37 s on 4 vCPUs (AMD EPYC).", "Together these used 9.6 vCPU-minutes."]}}